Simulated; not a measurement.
{"formula": "CsNaOsO4", "space_group": "I-4", "property": "band gap", "method": {"name": "HSE06, without phonons or spin–orbit coupling, but for the values that name the coupling", "program": "dft", "known_error": "In our tests on 13 compounds of Ru, Rh or Os without moments, to which it gave under 2.3 eV, HSE06's gap was always wider than the measured one, by 0.35 eV on average."}, "notes": ["If this gap lies between the filled and the empty d levels of Os, excitations within that shell can absorb light far below it.", "The change that spin–orbit coupling makes to the gap is from HSE06 made self-consistent with it.", "Coordinates of k are in the reciprocal axes of the conventional cell."], "structure": {"cell": {"a": 6.374, "c": 8.041}, "sites": [["Cs", "2a", 0, 0, 0], ["Na", "2b", 0, 0, 0.5], ["Os", "2c", 0, 0.5, 0.25], ["O", "8g", 0.1153, 0.264, 0.3232]], "relaxed_in": "r²SCAN", "starting_structure": "a calculated one from the Alexandria database"}, "values": {"band_gap_eV": 2.56, "gap_type": "indirect", "valence_top_at": "zone-boundary point k = (0.5, 0.5, 0.5)", "conduction_bottom_at": "zone-boundary point k = (0, 0, 1)", "least_direct_gap_eV": 2.63, "least_direct_gap_at": "zone-boundary point k = (0, 0, 1)", "band_gap_with_spin_orbit_eV": 2.55, "least_direct_gap_with_spin_orbit_eV": 2.62}, "ground_state": {"method": "r²SCAN", "program": "dft", "energy_above_hull_meV_per_atom": 87, "band_gap_eV": 1.43, "band_gap_with_spin_orbit_eV": 1.41, "magnetic_order": "none"}, "run_times": {"this_property": ["HSE06 single point with band energies, 2 runs (7 atoms): 6 s (3×3×3 k-mesh, bands at 2 k-points) and 13 s (108 k-points, bands at 3 k-points) on 16 vCPUs (Intel Xeon).", "HSE06+SOC single point with band energies (7 atoms, 3×3×3 k-mesh, bands at 2 k-points): 44 s on 16 vCPUs (Intel Xeon).", "Together these used 17 vCPU-minutes."]}}